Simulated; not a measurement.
{"series": "N (off-centre in a vacancy of Ni) paired with another guest in NiSi", "what_changes": "the other guest", "about": "These values are gathered from the members' own records, and the series may have further members that aren't given here. A pair of members is compared in the methods that have both. The methods disagree on it if two put it in opposite orders, each by more than any stated margin, and it's otherwise too close to tell if one is within that margin. Signs are counted likewise. A percentage is null where the mean size is within the margin. Agreement between methods doesn't show that they're right.", "quantities": [{"quantity": "the greatest binding energy among the forms calculated, positive where the two attract, in eV", "methods_and_checks": ["Plane-wave PAW DFT in VASP 6.6.1, at 0 K and with no zero-point energy, in one periodic supercell of the ideal crystal. The learned potential PET-MAD proposed starts, and r²SCAN relaxed them. PBEsol and RPBE are single points on those structures, scaled to each one's own volume, and might themselves prefer others. All three share r²SCAN's corrections for a denser k-mesh and for elastic images. Against five measured pairs of substitutional metals in Cu and Ag, r²SCAN's mean error is 0.03 eV (29%), and it missed our mark on their differences, so close members may be out of order. It binds six measured pairs with interstitial guests in Nb and Ta 8 to 80% too weakly, which met our mark for two interstitials, and missed it for an interstitial with a substitutional guest. Compounds haven't been checked. In three tests in Al and Cu, a larger cell moved r²SCAN's values by 0.001 to 0.08 eV (2 to 60%)."], "members": [{"member": "Al (in place of Si)", "note": "r²SCAN's are 1.90 Å apart. Its own record lists doubts.", "r²SCAN": 0.412, "PBEsol": 0.375, "RPBE": 0.377}, {"member": "As (in place of Si)", "note": "r²SCAN's are 3.14 Å apart. Its own record lists doubts.", "r²SCAN": 0.264, "PBEsol": 0.255, "RPBE": 0.248}, {"member": "C (off-centre in a vacancy of Ni)", "note": "r²SCAN's are 2.80 Å apart. Its own record lists doubts.", "r²SCAN": 1.277, "PBEsol": 1.165, "RPBE": 1.149}, {"member": "N (off-centre in a vacancy of Ni)", "note": "r²SCAN's are 2.60 Å apart. Its own record lists doubts.", "r²SCAN": 1.636, "PBEsol": 1.554, "RPBE": 1.488}, {"member": "O (off-centre in a vacancy of Ni)", "note": "r²SCAN's are 2.45 Å apart. Its own record lists doubts.", "r²SCAN": 1.788, "PBEsol": 1.618, "RPBE": 1.59}, {"member": "Pt (in place of Ni)", "note": "r²SCAN's are 3.44 Å apart. Its own record lists doubts.", "r²SCAN": 0.357, "PBEsol": 0.324, "RPBE": 0.309}], "agreement": {"margin": 0.02, "all methods": {"on_each_member's_sign": {"agree": 6, "disagree": 0}, "on_each_pair's_order": {"agree": 15, "disagree": 0}}, "PBEsol against r²SCAN": {"on_each_member's_sign": {"agree": 6, "disagree": 0}, "on_each_pair's_order": {"agree": 15, "disagree": 0}, "mean_difference": -0.0738, "mean_absolute_difference_as_percent_of_the_mean_size": 7.7, "mean_absolute_difference_in_changes_between_members_as_percent_of_their_mean_size": 8.8}, "RPBE against r²SCAN": {"on_each_member's_sign": {"agree": 6, "disagree": 0}, "on_each_pair's_order": {"agree": 15, "disagree": 0}, "mean_difference": -0.0955, "mean_absolute_difference_as_percent_of_the_mean_size": 10.0, "mean_absolute_difference_in_changes_between_members_as_percent_of_their_mean_size": 10.8}}}, {"quantity": "the binding energy of the closest form calculated (r²SCAN's lowest of any within 0.15 Å of the least distance), positive where the two attract, in eV", "methods_and_checks": ["Plane-wave PAW DFT in VASP 6.6.1, at 0 K and with no zero-point energy, in one periodic supercell of the ideal crystal. The learned potential PET-MAD proposed starts, and r²SCAN relaxed them. PBEsol and RPBE are single points on those structures, scaled to each one's own volume, and might themselves prefer others. All three share r²SCAN's corrections for a denser k-mesh and for elastic images. Against five measured pairs of substitutional metals in Cu and Ag, r²SCAN's mean error is 0.03 eV (29%), and it missed our mark on their differences, so close members may be out of order. It binds six measured pairs with interstitial guests in Nb and Ta 8 to 80% too weakly, which met our mark for two interstitials, and missed it for an interstitial with a substitutional guest. Compounds haven't been checked. In three tests in Al and Cu, a larger cell moved r²SCAN's values by 0.001 to 0.08 eV (2 to 60%)."], "members": [{"member": "Al (in place of Si)", "note": "r²SCAN's are 1.90 Å apart. Its own record lists doubts.", "r²SCAN": 0.412, "PBEsol": 0.375, "RPBE": 0.377}, {"member": "As (in place of Si)", "note": "r²SCAN's are 2.82 Å apart. Its own record lists doubts.", "r²SCAN": 0.216, "PBEsol": 0.178, "RPBE": 0.18}, {"member": "C (off-centre in a vacancy of Ni)", "note": "r²SCAN's are 2.58 Å apart. Its own record lists doubts.", "r²SCAN": 1.168, "PBEsol": 1.066, "RPBE": 1.094}, {"member": "N (off-centre in a vacancy of Ni)", "note": "r²SCAN's are 2.60 Å apart. Its own record lists doubts.", "r²SCAN": 1.636, "PBEsol": 1.554, "RPBE": 1.488}, {"member": "O (off-centre in a vacancy of Ni)", "note": "r²SCAN's are 2.45 Å apart. Its own record lists doubts.", "r²SCAN": 1.788, "PBEsol": 1.618, "RPBE": 1.59}, {"member": "Pt (in place of Ni)", "note": "r²SCAN's are 3.27 Å apart. Its own record lists doubts.", "r²SCAN": -0.111, "PBEsol": -0.1, "RPBE": -0.071}], "agreement": {"margin": 0.02, "all methods": {"on_each_member's_sign": {"agree": 6, "disagree": 0}, "on_each_pair's_order": {"agree": 15, "disagree": 0}}, "PBEsol against r²SCAN": {"on_each_member's_sign": {"agree": 6, "disagree": 0}, "on_each_pair's_order": {"agree": 15, "disagree": 0}, "mean_difference": -0.0697, "mean_absolute_difference_as_percent_of_the_mean_size": 8.3, "mean_absolute_difference_in_changes_between_members_as_percent_of_their_mean_size": 7.9}, "RPBE against r²SCAN": {"on_each_member's_sign": {"agree": 6, "disagree": 0}, "on_each_pair's_order": {"agree": 15, "disagree": 0}, "mean_difference": -0.0752, "mean_absolute_difference_as_percent_of_the_mean_size": 10.0, "mean_absolute_difference_in_changes_between_members_as_percent_of_their_mean_size": 10.8}}}]}